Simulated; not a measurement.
{"formula": "Cs2ThBr4Cl2", "space_group": "C2/m", "property": "relaxed structure and formation energy", "method": {"name": "r²SCAN+rVV10", "program": "our DFT code"}, "notes": ["The values with spin–orbit coupling rest on a further run, with no atom moved. All the others leave it out. In our tests on ThN and ThTe, the coupling raised the formation energy by 0.01 eV per atom in our DFT code, but by 0.06 and 0.03 in VASP.", "The hull is built from a list of measured and predicted phases of these elements, in the same method. Most of those were relaxed by a learned potential and then loosely by DFT, which in a few left the potential's cell as it was.", "In our tests the cohesive energies of Th to Cm missed by up to 1 eV per atom.", "The formation energy is relative to bcc Cs, fcc Th, solid Br₂ and Cl₂ molecules.", "Our list of phases has no other structure of this formula, so none was compared.", "Thorium has no stable isotope, so this crystal is radioactive.", "The gap of a halide in r²SCAN+rVV10 is typically 25 to 35% too narrow, by our tests."], "values": {"formation_energy_eV_per_atom": -2.234, "energy_above_hull_meV_per_atom": 14, "cohesive_energy_eV_per_atom": 4.06, "band_gap_eV": 4.55, "gap_is_direct": true, "least_direct_gap_eV": 4.55, "density_g_per_cm3": 4.47, "volume_Å3_per_atom": 36.65, "magnetic_order": "none", "formation_energy_with_spin_orbit_eV_per_atom": -2.233, "band_gap_with_spin_orbit_eV": 4.46, "least_direct_gap_with_spin_orbit_eV": 4.46, "dimensions_of_bonding": 3, "is_polar": false, "nearest_neighbours_Å": {"Th–Cl": 2.66, "Th–Br": 2.84, "Cs–Cl": 3.67}, "neighbours": {"Cs": "4 Cl (1 at 3.67, 2 at 3.91 and 1 at 4.20 Å) and 8 Br at 3.80 to 3.91 Å [CsCl₄Br₈ cuboctahedron]", "Th": "2 Cl at 2.66 Å and 4 Br at 2.84 Å [ThCl₂Br₄ octahedron]", "Br": "1 Th at 2.84 Å and 4 Cs at 3.80 to 3.91 Å", "Cl": "1 Th at 2.66 Å and 4 Cs (1 at 3.67, 2 at 3.91 and 1 at 4.20 Å)"}, "lowest_mixture_of_other_formulas": [{"formula": "Cs2ThBr6", "space_group": "P-3m1", "share_of_atoms": 0.667, "formation_energy_eV_per_atom": -2.087, "structure_is_by_analogy": true}, {"formula": "Cs2ThCl6", "space_group": "Cmcm", "share_of_atoms": 0.333, "formation_energy_eV_per_atom": -2.572, "structure_is_from": "our own calculations"}], "energy_above_that_mixture_meV_per_atom": 14}, "structure": {"cell": {"a": 13.338, "b": 7.813, "c": 7.875, "beta": 126.5}, "sites": [["Cs", "4i", 0.2493, 0, 0.7598], ["Th", "2a", 0, 0, 0], ["Br", "8j", 0.0119, 0.2564, 0.2673], ["Cl", "4i", 0.2477, 0, 0.2244]], "relaxed_in": "r²SCAN+rVV10", "before_relaxation": {"source": "a calculated one, made by putting other elements into a structure from the Materials Project or the Crystallography Open Database and relaxing it with the learned potential PET-OMat", "space_group": "C2/m", "cell": {"a": 14.011, "b": 8.11, "c": 8.162, "beta": 125.4}, "sites": [["Cs", "4i", 0.2496, 0, 0.7564], ["Th", "2a", 0, 0, 0], ["Br", "8j", 0.0254, 0.2488, 0.2706], ["Cl", "4i", 0.2317, 0, 0.1793]]}}, "notes_on_the_results": {"notes": ["DFT reaches this structure both by itself and after a learned potential has taken the relaxation's first steps. No distortion of lower symmetry was looked for, except any that an order of spins or orbitals brings, so the crystal may be unstable against one.", "No moments survive from a start with parallel spins.", "The band gap is direct, at Γ."], "on_the_method": {"known_error": "On compounds with a large volume per atom in our tests, it missed measured formation enthalpies by 0.06 eV per atom and volumes by 1.7% on average. Its competing phases and elements may have used any of our builds. Put on one zero, their energies agreed within 0.13 meV per atom in nine of ten, but about one magnetic run in fifty ended in another state."}}, "run_times": {"relaxation_and_ground_state": ["The learned potential PET-MAD, first guess at the structure, which DFT may not use (9 atoms): 13 s on 4 vCPUs (Intel Xeon).", "Our DFT code, r²SCAN+rVV10 single point, 3 runs (9 atoms): from 10 s (24 k-points) to 22 s (3×3×3 k-mesh, spin-polarised) on 4 vCPUs (Intel Xeon), summing to 51 s.", "Our DFT code, r²SCAN+rVV10 relaxation, 3 runs (9 atoms): from 13 s (24 k-points, 2 steps) to 32 s (3×3×3 k-mesh, 7 steps) on 4 vCPUs (Intel Xeon), summing to 66 s.", "Our DFT code, r²SCAN+rVV10 relaxation (9 atoms, 5×5×5 k-mesh, 2 steps): 9 s on 16 vCPUs (Intel Xeon).", "Our DFT code, r²SCAN+rVV10 single point with band energies (9 atoms, 3×3×3 k-mesh, bands at 80 k-points): 10 s on 16 vCPUs (Intel Xeon).", "Our DFT code, r²SCAN+rVV10 single point with band energies (9 atoms, 3×3×3 k-mesh, bands at 5 k-points): 13 s on 4 vCPUs (Intel Xeon).", "Our DFT code, r²SCAN+rVV10+SOC single point with band energies (9 atoms, 24 k-points, bands at 10 k-points): 15 s on 16 vCPUs (Intel Xeon).", "Together these used 19 vCPU-minutes."]}}